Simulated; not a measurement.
{"formula": "La2MoO6", "space_group": "I4_1/acd", "property": "point defect", "of": {"defect": "Zr on La's site"}, "method": {"name": "r²SCAN supercell at one k-point, searched from several starting structures in PBEsol, relaxed in VASP, given its energies by single points in our DFT code, corrected for its size, and set against HSE06's band edges", "program": "VASP 6.6.1 for the supercells' structures, with our DFT code for their energies, our DFT code for the band edges and the permittivity, and pydefect 0.10.1 for the correction", "known_error": "Twenty donors' levels were 0.15 eV from measured ones on average, but the seven deeper than 0.1 eV were 0.4 off and the worst 1.4; formation energies were 0.5 eV off for Schottky and Frenkel pairs, nearly all in halides, and a like calculation of neutral oxygen vacancies was 0.8 eV off. All those tests but the oxygen vacancies' had VASP's energies for the supercells, and not our DFT code's. The cells weren't relaxed again in our DFT code, which would usually change the energies only slightly. A capture's relaxation and emission peak are more sensitive to that."}, "notes": ["Charges from +1 to −1 were calculated, in a supercell of 144 atoms whose images lie 11.6 Å apart. There, at one mean-value k-point, away from Γ, VASP relaxed eleven defect structures with PBEsol, and then, with r²SCAN, the best at each charge that the defect held. A relaxation stops, often at its first step in the second functional, once it is predicted to gain under 4 meV more in the first or 8 meV in the second, and that gain is counted. One that runs out of steps may have up to 50 meV left. The size correction (after Kumagai and Oba) uses a static permittivity of 13.6 to 15.5 by axis.", "Only the nearest neighbours are listed, so longer bonds may be left out. In such a compound of Mo, HSE06's gap may be too wide as well as too narrow, and the levels' depths err with it. The edges' error also passes into the formation energies of charged states, and of those with a shallow or localised carrier.", "The remaining notes are on the crystal's structure and ground state.", "In a wide-gap oxide of Ti, V, Nb, Ta, Mo or W, the gap in r²SCAN is typically 0 to 15% below the measured edge of absorption, by our tests."], "caution": "Some of these results are doubtful; see the notes after them.", "structure": {"origin_choice": 2, "cell": {"a": 5.8, "c": 32.116}, "sites": [["La", "16d", 0, 0.25, 0.0385], ["Mo", "8a", 0, 0.25, 0.375], ["O", "16e", 0.2439, 0, 0.25], ["O", "32g", 0.1667, 0.0816, 0.8398]], "relaxed_in": "r²SCAN", "starting_structure": "a calculated one from the Materials Project"}, "values": {"host_band_gap_eV": 4.0, "stable_charges": [1, 0], "further_charges_may_be_stable": true, "transition_levels": [{"charges": "+1/0", "above_valence_band_eV": 2.98, "below_conduction_band_eV": 1.02, "kind": "electron localised at the defect"}], "formation_energy_with_fermi_level_at_valence_band_top_eV": {"+1": -1.98, "0": 1.0}, "formation_energy_with_fermi_level_in_mid_gap_eV": 0.02, "growth_for_these_energies": {"favours_the_defect": "most", "chemical_potentials_from_elements_at_0_K_eV": {"Zr": -5.49, "La": -5.41}, "in_equilibrium_with": ["solid MoO₂ from the Materials Project", "solid ZrO₂ from the Materials Project"]}, "unpaired_electrons": {"+1": 0, "0": 1}, "capture_of_a_carrier": {"charge_before": 0, "captures": "hole", "zero_phonon_line_eV": 2.98, "relaxation_energy_eV": 0.95, "mean_phonon_energy_meV": 74, "huang_rhys_factor": null, "classical_barrier_to_nonradiative_capture_eV": 1.09, "emission_peak_if_radiative_eV": 2.03, "emission_width_at_300_K_eV": 0.66}}, "ground_state": {"method": "r²SCAN", "program": "our DFT code", "energy_above_hull_meV_per_atom": 0, "magnetic_order": "none"}, "notes_on_the_results": {"notes": ["Aligned by the mean electrostatic potential, HSE06's valence-band top lies 0.62 eV below r²SCAN's, and its conduction-band bottom 0.33 eV above r²SCAN's, whose gap is 3.05 eV with the supercell's settings. Unless it is said below, a deep level stays put while those edges move, so its depth changes by that edge's shift.", "The formation energies and levels are from single points in our DFT code with r²SCAN, at the same k-point, on the structures that VASP relaxed: the perfect cell's and the defect's at charges of +1, 0 and −1, and also as the trapped electron distorts it. The elements' energies are our DFT code's too, as the chemical potentials are. The structures, the spins, the orbitals that decide which states count and the relaxation that follows a capture are VASP's. So are r²SCAN's own gap and band edges above, and the energy by which the perfect crystal traps a carrier, which therefore compares only roughly with the energies here.", "At the level (+1/0) the electron is localised on a single Mo (one with 4 O neighbours). Its energy is taken from the orbital that it fills, in the distorted cell with that orbital empty, since r²SCAN would spread it out, and moves with the conduction-band bottom from r²SCAN to HSE06. It isn't known whether the defect can turn negative, since no starting structure put a second electron into the first one's distortion.", "At a charge of +1, it has 8 O at 2.06 to 2.78 Å, where La had 8 O at 2.37 to 2.72 Å, and lies 0.3 Å off the site. At a charge of 0 the defect has the localised electron. 68% of its orbital is on one Mo, with 20% in all on three O nearby. The Mo's 4 bonds to O, of 1.77 to 1.80 Å, lengthen by between 0.04 and 0.11 Å.", "At a charge of 0 the defect can capture a hole from the valence-band top, which frees 2.98 eV. The atoms then move, by 5.0 amu^½ Å in mass-weighted distance, and give 0.95 eV to phonons, so the emission peaks at 2.03 eV. Of that relaxation, 0.24 eV is the correction for the cell's size, mostly for the ions' polarisation beyond it. The motion and its forces are only those within the cell. By the forces that set off that motion, the phonons' mean energy is 74 meV, and so the Huang–Rhys factor is 13. That makes the band 0.62 eV wide at half its height in the cold, and 0.66 eV at 300 K. The two states' parabolas cross 1.1 eV up, which is the classical barrier to capture without light. Any error in HSE06's gap passes into these energies. Stiff modes rule the phonons' mean energy, and far softer ones the atoms' motion, so that Huang–Rhys factor can't be trusted. This isn't the light of a transition within Zr's own d or f shells, which wasn't calculated. The hole is taken from its band's edge, though by this method it first traps itself in this crystal, by 0.57 eV, which would lower the zero-phonon line by as much. In our tests in GaN, this method's emission peaks were 0.15 to 0.9 eV too low.", "Where Zr has a partly filled d or f shell, its levels are less sure, since r²SCAN misplaces such a shell. At a charge of −1 the extra electrons spread widely from each of the search's usual starting structures that settled in PBEsol, whose conduction band lies too low. So four distorted starting structures were relaxed again at a k-point where that band lies 0.17 eV higher. None gave a settled structure with those electrons localised in the gap. A DX centre isn't ruled out.", "By this method an electron also traps itself in the perfect crystal, by 0.80 eV, so no more than the rest of its depth binds it to the defect.", "O₂ is taken as no richer than at 1000 K and 1 bar, and all else is at 0 K. With the Fermi level less than 1.98 eV above the valence-band top its energy is below zero, so it would form until it had pushed the Fermi level back."]}, "run_times": {"this_property": ["Our DFT code, r²SCAN single point, 6 runs: from 23 s (36 atoms, 25 k-points) to 2.6 min (144 atoms, 1 k-point, charged cell) on 4 vCPUs, summing to 11 min.", "Our DFT code, HSE06 single point with band energies (36 atoms, 25 k-points, bands at 3 k-points): 5.9 min on 16 vCPUs (AMD EPYC).", "Our DFT code, r²SCAN single point with band energies (36 atoms, 49 k-points, bands at 4 k-points): 15 s on 16 vCPUs (AMD EPYC).", "Our DFT code, r²SCAN single point with band energies (36 atoms, 49 k-points, bands at 14 k-points): 57 s on 4 vCPUs (Intel Xeon).", "Our DFT code, r²SCAN DFPT Γ-point phonons, permittivity and Born charges with their ground state (36 atoms, 25 k-points, further k-points of its own for the field's response): 2.3 min on 16 vCPUs (AMD EPYC).", "pydefect, finite-size charge corrections, 19 runs: 2 to 8 s each on 4 vCPUs, summing to 69 s.", "Its runs, timed or not, include those on the perfect crystal, and any on an element, but not those behind its hull of competing phases."]}}